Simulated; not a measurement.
{"formula": "VMoCr2", "space_group": "P4/mmm", "property": "plasma frequency and Fermi velocity", "method": {"name": "r²SCAN", "program": "The DFT code and BoltzTraP2 26.3.1", "known_error": "In our tests on 28 metals, its plasma frequencies missed the measured ones by 13% in the median and were mostly too high, most of all in the magnets Fe and FeSn, at 1.7 and 2.6 times the measured."}, "notes": ["BoltzTraP2 interpolated the bands from 855 irreducible k-points. The sums over the Fermi surface are at 300 K, without spin–orbit coupling. The plasma frequency is Drude's, unscreened. All electrons are taken to have one mean free path λ, which isn't calculated. Correlations that make electrons heavier are left out.", "These are the figures of the magnetic order that is given, and can change much with that order.", "The remaining notes are on the crystal's structure and ground state.", "r²SCAN puts the magnetic metals Cr, Fe and Co too low in energy beside many of their compounds, so one that has been made can seem unstable, most of all where that element is among its competing phases.", "r²SCAN can give a metal moments that are too large, or that the real one lacks, and can choose the wrong order."], "structure": {"cell": {"a": 4.212, "c": 2.985}, "sites": [["V", "1a", 0, 0, 0], ["Mo", "1c", 0.5, 0.5, 0], ["Cr", "2e", 0, 0.5, 0.5]], "relaxed_in": "r²SCAN", "starting_structure": "a calculated one from the Alexandria database"}, "values": {"plasma_frequency_eV": 6.06, "rms_fermi_velocity_1e5_m_per_s": 6.66, "resistivity_times_mean_free_path_1e-16_ohm_m2": 9.21, "lowest_plasma_frequency_eV": 5.98, "highest_plasma_frequency_eV": 6.22, "resistivity_times_mean_free_path_along_best_axis_1e-16_ohm_m2": 8.77, "resistivity_times_mean_free_path_along_worst_axis_1e-16_ohm_m2": 9.45, "spin_polarisation_of_current_percent": -24}, "ground_state": {"method": "r²SCAN", "program": "dft", "energy_above_hull_meV_per_atom": 124, "magnetic_order": "ferrimagnetic"}, "notes_on_the_results": {"notes": ["The plasma frequency is 5.98 eV in the ab plane and 6.22 along c, with a root mean square of 6.06.", "The resistivity times λ is 9.45 × 10⁻¹⁶ Ω m² in the ab plane and 8.77 along c, with a harmonic mean of 9.21.", "The mean plasma frequency is 3.74 eV for the majority spin and 4.77 eV for the minority spin, which add in squares. In these sums the two spins have 0.13 and 0.29 states per eV and atom, with root-mean-square velocities of 7.31 and 6.34 × 10⁵ m/s. With one relaxation time, the current's spin polarisation is 24%, in favour of the minority spin."]}, "run_times": {"this_property": ["r²SCAN single point with band energies (4 atoms, 3,872 k-points, bands at 140 k-points, spin-polarised): 40 s on 4 vCPUs (Intel Xeon).", "r²SCAN single point with band energies, 4 runs (4 atoms, 3,872 k-points, spin-polarised): from 5 s to 14 s (both of those: bands at 320 k-points) on 16 vCPUs, summing to 41 s.", "BoltzTraP2, band interpolation and Boltzmann transport, 3 runs (4 atoms, 14 bands): from 14 s (336 irreducible k-points) to 17 s (855 irreducible k-points) on 4 vCPUs (AMD EPYC), summing to 47 s.", "Together these used 17 vCPU-minutes."]}}